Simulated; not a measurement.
{"title": "Selective deposition: binding and first reactions of TiCl₄ [titanium tetrachloride] on bare TiN(100)", "notation": "A star marks what is bound to the surface.", "series": [{"series": "Selective deposition: TiCl₄ [titanium tetrachloride] on each surface", "what_changes": "the surface"}, {"series": "Selective deposition: each precursor on bare TiN(100)", "what_changes": "the precursor"}], "method": {"slab": "The slab was cut from the bulk crystal, with 4 atomic layers. The lowest 2 are held at the bulk's places. For this record DFT relaxed all but the 52 held atoms of the slab's 104 (Ti₅₂N₅₂), in a periodic cell of 10.77 by 10.77 Å at 90° (1.16 nm²) that is 25 Å high.", "dft": "Plane-wave PAW DFT, with a cutoff of 510 eV (around which the plane waves fade out), a 3×3 mesh of k-points centred on Γ, Gaussian smearing of 0.2 eV and a dipole correction. Each gas is one molecule in a box, at the same cutoff. Structures were converged on r²SCAN+rVV10's own forces, to 0.03 eV/Å unless a doubt says otherwise, by our optimiser, in which a learned potential only chooses the next point. Each energy is then a single point with a search for lower electronic states, magnetic ones included. The values in optB88-vdW, rev-vdW-DF2 and RPBE are such single points on r²SCAN+rVV10's structures, and not those methods' own minima or saddles. RPBE has no dispersion term, so can put a state that dispersion binds, as it does a large adsorbed molecule, far too high.", "search_for_poses": "Poses of the whole molecule were proposed by the learned potential PET-MAD-S 1.6.0 and another learned potential, from 208 starts and by brief heating. DFT relaxed 2 of the lowest. The bound state is the lowest that stayed whole, of those and of the reactions' own starts, and a lower one may exist.", "search_for_reactions": "The sorts of reaction were chosen by rule, from the molecule's groups and the face's sites. Each was searched with the potential PET-MAD (PET-MAD-S 1.6, learned from r²SCAN without spin), with D3(BJ) added, from many docked starts at a few sites of each kind and from the lowest poses, by climbing from half-made bonds and by driving them. DFT followed the likeliest paths of the likeliest sorts, going by their tops and by how firmly their products are held. A product is its own path's, and a lower one may lie at another site. A saddle has a negative curvature in DFT, and was followed down on both sides. No barrier was searched for between the gas, the bound state and a path's own start. A lower path, or another reaction altogether, may exist.", "warnings": "The optimiser's points go through the program's interface for dynamics, which can warn of a trajectory's energy whenever the search jumps to an unrelated structure. A real change of electronic state at a given structure shows against its single point, and is then listed as a doubt.", "states": "All of these are r²SCAN+rVV10's, unless a key names another method. An atom's number is its place in the cell, and a bonded neighbour is any atom within about 1.3 times the sum of the covalent radii, which at a saddle can be a mere contact. Energies count from the surface before the step, with any arriving gas far away. An imaginary wavenumber is from DFT's curvature along a direction that the optimiser's model gave, so its size is a lower limit. Atoms' moments are Hirshfeld's. Where a molecule has no bound empty level, its LUMO is a state of its box. A d band's centre is taken from 10 eV below the Fermi level to 5 eV above. The dipole is the whole cell's, and is positive where its positive end is on top. Lists of vibrations hold the other atoms still, and so can give a smaller imaginary one. Positions are those of the molecule and the atoms that hold it, with the vacuum along +z."}, "known_errors": ["This method's transition states missed our check against measurements: r²SCAN+rVV10 put 18 of 19, mostly of small molecules on silicon and metals, lower against the gas than experiments do, and was off by 0.38 eV on average (76% of their mean size, or 3.7 decades in a rate at 250 °C), and rev-vdW-DF2 by 0.30 eV (59%). A second check judged r²SCAN+rVV10's mean errors by pass marks that we fixed beforehand. Its measurements are mostly of small molecules, and its desorptions mostly of weakly bound ones, near 200 K. The 55 free-energy barriers to desorption from metals were 22% off, mostly too high, which passes, but is no better than guessing one value for all (rev-vdW-DF2 was 30% off, mostly too low, and misses). Without Au and Ag r²SCAN+rVV10's error is 32%, which would miss. The 31 on bare oxides and graphite were 18% off, which passes (rev-vdW-DF2 was 29% off, and misses). The 20 prefactors of desorption were 1.5 decades off, mostly too high, which only just passes, but is no better than guessing one value for all. The 16 free-energy barriers to a first reaction on metals were 26% off, mostly too low, which misses (rev-vdW-DF2 was 26% off, mostly too low, and misses). The 14 free-energy barriers to a layer's decomposition on metals were 51% off, mostly too high, which misses, and is no better than guessing one value for all (rev-vdW-DF2 was 50% off, and misses). The worst was four times too high, in a perfect layer that left its fragments no free site, and 3 more layers gave no value. The 10 chances that a precursor reacts at a collision were 4.2 decades off, too high in 8, which misses, and is no better than guessing one value for all (rev-vdW-DF2 was 4.0 decades off, too high in 8, and misses). About half of those references are our estimates from the dose that saturates a face, whereas the calculation is for its best site. The 12 chances that H₂ or CH₄ reacts at a collision with a metal were 1.6 decades off, too high in 12, which passes (rev-vdW-DF2 was 1.0 decades off, too high in 10, and passes). The 43 full layers' densities were 27% off, which misses. On metals the outcome was right for 42 of 43 molecules that react on heating, and 18 of 27 that leave whole, which misses. Another 5 of its slowest cases hadn't ended. No rate was checked for a precursor of Mo, Ru or Hf, on a native oxide, or for any precursor on a layer.", "In r²SCAN+rVV10, 39 bound states moved by 0.02 eV on average (1% of the binding), and by 0.2 eV at most. The tops of 34 fastest reactions moved by 0.11 eV (11% of the barrier): four were lower by 0.1 to 0.5 eV, and three were higher, the worst by 0.8 and 1.2 eV. Once a slower reaction's top fell by 0.5 eV, which made it the fastest. Both searches share their potentials and their rules for sites, so they can miss the same path.", "Outside the rates, energies are electronic ones, extrapolated to no smearing, with no zero-point, thermal or entropy terms and no spin–orbit coupling. They hold for this slab and coverage, and the slab's size wasn't varied for this case.", "The face is one ideal slab, without steps, defects or impurities other than any that its description names, and it carries one such molecule in each cell.", "These are calculated steps on ideal slabs, and no forecast of whether or where a film grows, even where the methods agree. A rule that we built on such steps called 22 of 50 published cases of selective deposition rightly (44%), where always saying “no selectivity” gets 25."], "binding": {"value": {"quantity": "adsorption energy, which is negative where it binds. With its sign turned it's the barrier to desorption, if none lies in the way of adsorption", "eV": {"r²SCAN+rVV10": -4.39, "optB88-vdW": -4.01, "rev-vdW-DF2": -3.84, "RPBE": -2.08}, "agreement": "The slab's 3 methods with dispersion agree on the sign, and span 0.55 eV, or 13% of r²SCAN+rVV10's value. RPBE, without dispersion, has the same sign as r²SCAN+rVV10."}, "relaxed_poses_above_the_lowest_in_r²SCAN+rVV10_eV": "0.00, 0.00. These are the relaxations' own energies, before any search for a lower magnetic state.", "held_by": "1 bond between its Ti and the face's N and 4 bonds between its Cl and the face's Ti", "shortest_distances_Å": {"its Ti to the face's N": 1.95, "its Cl to the face's Ti": 2.5}, "its_most_stretched_bond": "Ti–Cl, by 10%", "states": {"the surface alone": {"bonded_neighbours_Å": {"Ti80": "N67 2.00, N92 2.12, N102 2.12, N93 2.12, N94 2.12", "N92": "Ti80 2.12, Ti83 2.12, Ti84 2.12, Ti79 2.12, Ti58 2.16"}, "bader_charges_e": {"Ti80": 1.84, "N92": -1.78}, "work_function_eV": 2.79, "d_band_centres_from_the_fermi_level_eV": {"Ti80": 0.6}, "dipole_e_Å": -0.14}, "the free molecule": {"bonded_neighbours_Å": {"Ti105": "Cl109 2.17, Cl107 2.17, Cl106 2.17, Cl108 2.17", "Cl109": "Ti105 2.17"}, "bader_charges_e": {"Ti105": 2.03, "Cl109": -0.51}, "homo_lumo_gap_eV": {"r²SCAN+rVV10": 4.07}}, "the bound molecule": {"bonded_neighbours_Å": {"Ti80": "N94 2.08, N67 2.12, N93 2.13, N102 2.14, N92 2.18, Cl109 2.50", "N92": "Ti105 1.95, Ti58 2.05, Ti80 2.18, Ti84 2.18, Ti83 2.18, Ti79 2.19", "Ti105": "N92 1.95, Cl107 2.38, Cl108 2.38, Cl106 2.38, Cl109 2.38", "Cl109": "Ti105 2.38, Ti80 2.50"}, "bader_charges_e": {"Ti80": 1.85, "N92": -1.88, "Ti105": 1.79, "Cl109": -0.69, "sum over the atoms from the gas": -0.97}, "work_function_eV": 4.0, "dipole_e_Å": -0.95}}, "vibrations": {"method": "r²SCAN+rVV10, harmonic, with imaginary wavenumbers written as negative", "moving_atoms": "Cl4NTi", "zero_point_energy_less_the_reactants_eV": 0.05, "wavenumbers_per_cm": [596, 520, 520, 344, 344, 325, 255, 234, 193, 193, 192, 174, 169, 160, 160, 87, 87, 84]}, "positions_Å": "Ti58 0.41 8.70 10.44; N67 0.00 10.76 10.27; Ti79 -1.73 8.27 12.38; Ti80 -0.01 10.84 12.38; Ti83 0.84 6.56 12.38; Ti84 2.55 9.12 12.38; N92 0.41 8.70 12.49; N93 2.09 11.21 12.33; N94 -0.42 12.87 12.34; N102 -2.10 10.37 12.33; Ti105 0.41 8.70 14.44; Cl106 2.71 9.16 14.88; Cl107 -1.88 8.24 14.88; Cl108 0.87 6.40 14.88; Cl109 -0.04 11.00 14.87"}, "reactions": [{"sort": "scission of its Ti–Cl bond", "equation": "TiCl₄ → TiCl₃* + Cl*", "reacting_bonds": {"where_the_path's_search_began": "with the molecule's Ti brought to an N atom bonded to five Ti, and its Cl to a Ti atom bonded to five N", "bonds_to_break": ["Ti105–Cl108"], "pairs_that_the_search_drew_together": ["Ti105–N92", "Cl108–Ti83"]}, "outcome": "One saddle was found on the path.", "doubts": ["Some of these results are doubtful; see the notes after them."], "values": [{"quantity": "barrier, from the bound molecule to the highest saddle", "eV": {"r²SCAN+rVV10": 1.26, "optB88-vdW": 1.2, "rev-vdW-DF2": 1.23, "RPBE": 1.13}, "agreement": "The slab's 3 methods with dispersion span 0.06 eV, or 5% of r²SCAN+rVV10's value."}, {"quantity": "energy of the highest saddle, from the reactants apart", "eV": {"r²SCAN+rVV10": -3.12, "optB88-vdW": -2.8, "rev-vdW-DF2": -2.61, "RPBE": -0.95}, "agreement": "The slab's 3 methods with dispersion agree on the sign, and span 0.51 eV, or 16% of r²SCAN+rVV10's value. RPBE, without dispersion, has the same sign as r²SCAN+rVV10."}, {"quantity": "reaction energy with all the products on the surface, from the reactants apart", "eV": {"r²SCAN+rVV10": -3.37, "optB88-vdW": -2.97, "rev-vdW-DF2": -2.76, "RPBE": -1.19}, "agreement": "The slab's 3 methods with dispersion agree on the sign, and span 0.61 eV, or 18% of r²SCAN+rVV10's value. RPBE, without dispersion, has the same sign as r²SCAN+rVV10."}], "states": [{"state": "the path's start", "is": "a minimum", "energy_eV": -4.39, "lengths_Å": {"Ti105–Cl108": 2.38, "Ti105–N92": 1.95, "Cl108–Ti83": 2.5}, "bonded_neighbours_Å": {"Ti83": "N95 2.07, N70 2.12, N104 2.13, N96 2.14, N92 2.19, Cl108 2.50", "N92": "Ti105 1.95, Ti58 2.05, Ti84 2.19, Ti80 2.19, Ti83 2.19, Ti79 2.19", "Ti105": "N92 1.95, Cl109 2.38, Cl106 2.38, Cl107 2.38, Cl108 2.38", "Cl108": "Ti105 2.38, Ti83 2.50"}, "bader_charges_e": {"Ti83": 1.85, "N92": -1.88, "Ti105": 1.79, "Cl108": -0.69, "sum over the atoms from the gas": -0.97}, "work_function_eV": 4.0, "dipole_e_Å": -0.95, "other_bonds_since_the_reactants": "Ti79–Cl107, Ti80–Cl109 and Ti84–Cl106 formed"}, {"state": "the saddle", "is": "a saddle", "energy_eV": -3.12, "lengths_Å": {"Ti105–Cl108": 3.87, "Ti105–N92": 1.94, "Cl108–Ti83": 2.9}, "imaginary_wavenumber_per_cm": 74, "bonded_neighbours_Å": {"Ti83": "N95 2.03, N70 2.06, N96 2.12, N104 2.15, N92 2.24, Cl108 2.90", "N92": "Ti105 1.94, Ti58 2.05, Ti84 2.18, Ti79 2.19, Ti80 2.19, Ti83 2.24", "Ti105": "N92 1.94, Cl109 2.31, Cl106 2.32, Cl107 2.32", "Cl108": "Ti87 2.55, Ti83 2.90"}, "bader_charges_e": {"Ti83": 1.81, "N92": -1.88, "Ti105": 1.68, "Cl108": -0.72, "sum over the atoms from the gas": -1.1}, "moments_muB": {"cell": 0.68, "Ti83": 0.14, "N92": 0.0, "Ti105": 0.59, "Cl108": 0.0}, "work_function_eV": 4.2, "dipole_e_Å": -1.07, "other_bonds_since_the_reactants": "Ti79–Cl107, Ti80–Cl109, Ti84–Cl106 and Ti87–Cl108 formed"}, {"state": "the path's end", "is": "a minimum", "energy_eV": -3.37, "lengths_Å": {"Ti105–Cl108": 4.91, "Ti105–N92": 1.93, "Cl108–Ti83": 3.87}, "bonded_neighbours_Å": {"Ti83": "N70 2.03, N95 2.03, N96 2.12, N104 2.13, N92 2.21", "N92": "Ti105 1.93, Ti58 2.06, Ti84 2.19, Ti79 2.19, Ti80 2.20, Ti83 2.21", "Ti105": "N92 1.93, Cl106 2.33, Cl107 2.34, Cl109 2.36", "Cl108": "Ti87 2.32"}, "bader_charges_e": {"Ti83": 1.77, "N92": -1.89, "Ti105": 1.62, "Cl108": -0.68, "sum over the atoms from the gas": -1.14}, "moments_muB": {"cell": 1.1, "Ti83": 0.26, "N92": 0.0, "Ti105": 0.78, "Cl108": 0.0}, "work_function_eV": 4.37, "dipole_e_Å": -1.18, "other_bonds_since_the_reactants": "Ti79–Cl107, Ti80–Cl109, Ti84–Cl106 and Ti87–Cl108 formed"}], "vibrations_at_its_top": {"method": "r²SCAN+rVV10, harmonic, with imaginary wavenumbers written as negative", "moving_atoms": "Cl4NTi", "zero_point_energy_less_the_reactants_eV": 0.02, "wavenumbers_per_cm": [575, 518, 486, 394, 350, 322, 224, 212, 182, 173, 159, 140, 132, 105, 86, 83, 68, -57]}, "positions_Å": {"the saddle": "Ti58 0.42 8.71 10.43; N70 0.83 6.64 10.27; Ti79 -1.71 8.25 12.37; Ti80 -0.01 10.84 12.39; Ti83 0.89 6.50 12.32; Ti84 2.56 9.12 12.36; Ti87 3.31 4.98 12.39; N92 0.43 8.69 12.48; N95 1.21 4.50 12.26; N96 2.93 7.07 12.25; N104 -1.24 6.18 12.35; Ti105 0.43 8.93 14.41; Cl106 2.69 9.07 14.90; Cl107 -1.63 8.01 14.95; Cl108 2.31 5.56 14.66; Cl109 -0.08 11.13 14.89", "the path's end": "Ti58 0.42 8.72 10.40; N70 0.83 6.64 10.26; Ti79 -1.73 8.26 12.36; Ti80 -0.01 10.86 12.38; Ti83 0.85 6.54 12.29; Ti84 2.56 9.12 12.36; Ti87 3.34 4.97 12.48; N92 0.42 8.70 12.46; N95 1.23 4.54 12.35; N96 2.91 7.03 12.31; N104 -1.25 6.18 12.34; Ti105 0.39 8.87 14.38; Cl106 2.66 8.93 14.90; Cl107 -1.74 8.05 14.91; Cl108 3.34 4.97 14.80; Cl109 -0.08 11.13 14.91"}, "notes_on_the_results": {"doubts": ["A lower electronic state turned up at the path's end, and was relaxed there. The path itself was followed in a higher one.", "The single point of the saddle has a force of 0.20 eV/Å, where the run that made its structure had 0.01. That run had no spin, and the single point has moments."]}}], "rates": {"about": "Rates are by transition-state theory, from each named method's energies on r²SCAN+rVV10's structures, with a value for each temperature. The spread is the range of the methods' logarithms. rev-vdW-DF2 and optB88-vdW are close kin, so their agreement shows little. Gases are ideal, with their translation, rigid rotation, symmetry number and spin. Calculated vibrations are r²SCAN+rVV10's harmonic ones, of the whole molecule and of the surface's light atoms that it engages. A small imaginary one counts as real, and any under 50 cm⁻¹ is raised to that. Every site is taken to cover 0.2 nm², to match the calculated one, to ignore its neighbours and to trap each molecule that strikes it while it's empty. Desorption follows from that by detailed balance. “At once” marks a constant over kT/h, about 10¹³ s⁻¹, where this theory fails and no spread is given. A reaction's rate is how fast an unreacted site is converted for good, if that were its only reaction. A product can fall back until its by-product leaves, or until a further step uses it up, which is assumed to take a second. Only the time that a site spends unreacted is counted, so a rate can exceed that step's. The rate includes the wait for a molecule, so it can't exceed the collisions, and methods that all reach that limit may still differ on the barrier. Tunnelling, other conformers and a weakly bound molecule's free gliding are left out, so the spread isn't the whole error. These are single steps on an ideal face, and not rates of growth.", "celsius": [150, 250, 350, 450], "gas_pressure_Pa": 10, "log10_collisions_with_a_site_per_second": [4.3, 4.2, 4.2, 4.2], "the_whole_molecule": {"vibrations": "calculated", "entropy_of_adsorption_J_per_mol_K_at_250_C_and_1_bar": -201, "desorption": {"log10_prefactor_per_second_at_250_C": 18.5, "arrhenius_activation_energy_eV_at_250_C": {"r²SCAN+rVV10": 4.28, "rev-vdW-DF2": 3.73, "optB88-vdW": 3.9}, "log10_rate_constant_per_second": {"r²SCAN+rVV10": [-32.5, -22.7, -16.1, -11.4], "rev-vdW-DF2": [-25.9, -17.4, -11.7, -7.5], "optB88-vdW": [-27.9, -19.0, -13.0, -8.7], "spread": [6.6, 5.3, 4.4, 3.9]}}, "log10_share_of_sites_taken_if_it_did_not_react": {"r²SCAN+rVV10": [0.0, 0.0, 0.0, 0.0], "rev-vdW-DF2": [0.0, 0.0, 0.0, 0.0], "optB88-vdW": [0.0, 0.0, 0.0, 0.0], "spread": [0.0, 0.0, 0.0, 0.0]}}, "reactions": [{"equation": "TiCl₄ → TiCl₃* + Cl*", "note": "By r²SCAN+rVV10 at 150 °C its product mostly falls back, so its rate rests on the assumed further step, and would be higher if that is quicker.", "vibrations": "calculated", "over_its_transition_state_from_the_bound_molecule": {"log10_prefactor_per_second_at_250_C": 13.4, "arrhenius_activation_energy_eV_at_250_C": {"r²SCAN+rVV10": 1.26, "rev-vdW-DF2": 1.22, "optB88-vdW": 1.2}, "log10_rate_constant_per_second": {"r²SCAN+rVV10": [-1.6, 1.3, 3.2, 4.6], "rev-vdW-DF2": [-1.2, 1.6, 3.5, 4.9], "optB88-vdW": [-0.9, 1.9, 3.7, 5.0], "spread": [0.7, 0.6, 0.5, 0.4]}}, "log10_reverse_rate_constant_per_second": {"r²SCAN+rVV10": [9.2, 9.8, 10.1, 10.4], "rev-vdW-DF2": [10.5, 10.8, 11.0, 11.2], "optB88-vdW": [10.2, 10.6, 10.8, 11.0], "spread": [1.3, 1.0, 0.9, 0.8]}, "log10_rate_of_first_reaching_its_product_per_site_per_second": {"r²SCAN+rVV10": [-1.6, 1.3, 3.2, 4.0], "rev-vdW-DF2": [-1.2, 1.6, 3.4, 4.1], "optB88-vdW": [-0.9, 1.8, 3.6, 4.1], "spread": [0.7, 0.5, 0.4, 0.1]}, "log10_rate_per_site_per_second": {"r²SCAN+rVV10": [-10.8, -8.5, -6.9, -5.8], "rev-vdW-DF2": [-11.6, -9.2, -7.5, -6.3], "optB88-vdW": [-11.1, -8.7, -7.1, -6.0], "spread": [0.8, 0.7, 0.6, 0.5]}}]}, "run_times": ["placing of the adsorbate's starts, by geometry alone: 4 s on 4 vCPUs (Intel Xeon).", "relaxations with a learned potential, and not DFT, 2 runs (109 atoms): 2 to 35 s each on one shared H100.", "anneals by molecular dynamics, and relaxations with a learned potential, and not DFT, 2 runs (109 atoms): 25 to 27 s each on one shared H100.", "search for poses with the learned potential PET-MAD-S 1.6.0 and D3 (109 atoms): 584 s on 16 vCPUs (AMD EPYC).", "r²SCAN+rVV10 relaxation, with the learned potential PET-MAD choosing the steps, 3 runs (104 to 109 atoms): 114 to 303 s each on 16 vCPUs (AMD EPYC).", "r²SCAN+rVV10 single point, with a search for lower electronic states, 5 runs (104 to 109 atoms): 535 to 2,626 s each on 16 vCPUs (AMD EPYC, Intel Xeon).", "r²SCAN+rVV10 relaxation of a molecule in the DFT code, with the learned potential PET-MAD choosing the steps (5 atoms): 19 s on 8 vCPUs (AMD EPYC).", "r²SCAN+rVV10 single point of a molecule in the DFT code, with a search for lower electronic states (5 atoms): 26 s on 8 vCPUs (AMD EPYC).", "search for the step's paths with the learned potential PET-MAD and D3(BJ) (109 atoms): 982 s on 32 vCPUs (AMD EPYC).", "r²SCAN+rVV10 search for saddles and their ends in the DFT code, with the learned potential PET-MAD choosing the steps (109 atoms): 2,044 s on 32 vCPUs (AMD EPYC).", "r²SCAN+rVV10 relaxation, with the learned potential PET-MAD choosing the steps (109 atoms): 537 s on 32 vCPUs (AMD EPYC).", "r²SCAN+rVV10 single point, with a search for lower electronic states (109 atoms): 1,358 s on 32 vCPUs (Intel Xeon).", "rev-vdW-DF2 single point of a molecule in the DFT code, with a search for lower electronic states (5 atoms): 15 s on 8 vCPUs (AMD EPYC).", "optB88-vdW single point of a molecule in the DFT code, with a search for lower electronic states (5 atoms): 17 s on 8 vCPUs (AMD EPYC).", "RPBE single point of a molecule in the DFT code, with a search for lower electronic states (5 atoms): 11 s on 8 vCPUs (AMD EPYC).", "rev-vdW-DF2 single point, with a search for lower electronic states, 2 runs (104 to 109 atoms): 318 to 510 s each on 16 vCPUs (AMD EPYC).", "optB88-vdW single point, with a search for lower electronic states, 2 runs (104 to 109 atoms): 279 to 543 s each on 16 vCPUs (AMD EPYC, Intel Xeon).", "RPBE single point, with a search for lower electronic states, 2 runs (104 to 109 atoms): 505 to 1,077 s each on 16 vCPUs (AMD EPYC, Intel Xeon).", "rev-vdW-DF2 single points on 3 structures in the DFT code, with a search for lower electronic states (109 atoms): 556 s on 32 vCPUs (AMD EPYC).", "optB88-vdW single points on 3 structures in the DFT code, with a search for lower electronic states (109 atoms): 540 s on 32 vCPUs (AMD EPYC).", "RPBE single points on 3 structures in the DFT code, with a search for lower electronic states (109 atoms): 1,602 s on 32 vCPUs (Intel Xeon).", "r²SCAN+rVV10 force constants by finite differences in the DFT code, 5 runs (104 to 109 atoms): 356 to 1,153 s each on 16 vCPUs (AMD EPYC, Intel Xeon).", "r²SCAN+rVV10 force constants by finite differences in the DFT code (5 atoms): 113 s on 8 vCPUs (AMD EPYC).", "r²SCAN+rVV10 force constants by finite differences in the DFT code, 2 runs (109 atoms): 1,888 to 2,679 s each on 32 vCPUs (Intel Xeon)."]}